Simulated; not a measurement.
{"step": "AlH2(Cp)* → AlH2* + (Cp)*", "abbreviations": {"Cp": "cyclopentadienyl, C5H5"}, "face": "Ni₂Al₃(10-11)", "about": "Part of a network of reactions for the thermal atomic layer deposition of Ni2Al3 on itself. The slab was cut from the crystal at rev-vdW-DF2's lattice (a = 4.023, c = 4.895 Å), and is 8.5 Å thick, with its lowest 56% of atoms held and Al outermost. In rev-vdW-DF2 it had the lowest surface energy of 27 endings of 9 low-index faces that aren't polar, each in its smallest cell, at chemical potentials midway between those of the film's equilibria with its two neighbouring solids. In rev-vdW-DF2's tests of this slab with Cl, CO and an adatom, a finer k-mesh than the energies' moved an energy of adsorption by up to 0.01 eV (0.9%), a wider cell (where the site was the same) by 0.01 eV (0.9%), and more held layers by 0.04 eV (2.9%), where the percentages are of those energies' mean size.", "method": "Plane-wave PAW DFT in our DFT code. rev-vdW-DF2 made the structures and vibrations, from starts that learned potentials proposed, and r²SCAN+rVV10, optB88-vdW and RPBE are single points on those structures. optB88-vdW is close kin to rev-vdW-DF2, so their agreement shows little, and RPBE has no dispersion, so it binds large fragments too weakly. A star marks what is adsorbed. Each fragment is alone in its cell on a clean face, where a film that grows is crowded and rough. Energies are electronic, with no zero-point energy unless they say so. The slab is Al60Ni30, with its lowest 50 atoms held, in a cell of 1.21 nm² by 25 Å, with a dipole correction. Its k-mesh is 2×2 shifted for structures and 3×3 for energies, which are extrapolated from a Gaussian smearing of 0.2 eV. Each energy had a search for lower electronic states. rev-vdW-DF2's also tested for a magnet, and the other methods have spin only where it found one. Wavenumbers are with the slab held still, so by the reduced mass the stretch of a bond to one of its atoms is too low, by up to about half where that atom is much the lighter. Reactants and products are each at their lowest found, and apart, from runs that aren't among those timed here. Free molecules and solids were relaxed in rev-vdW-DF2 too, in cells and meshes of their own, and each method has one cutoff for them and the slab. Atoms count as bonded within 1.22 times the sum of their covalent radii plus 0.1 Å, and hollows of different stacking aren't told apart.", "search": "The learned potential PET-MAD began 32 scans, and refined the lowest, which it also tried at 24 other places. Another learned potential climbed from 32 copies of the lowest tops. DFT tried 2 of the lowest paths, and a lower one may exist. Moves between sites and conformers are taken to be faster than the step. One calculator jumped between all these structures, which is the likely cause of any warning on its trajectory's energy.", "known_errors": ["Against 15 barriers of small molecules on Ru, Rh, Ir and NiAl, derived from measurements (three are those of functionals that match molecular beams, one of them RPBE), the mean absolute error was 0.41 eV (46% of the mean size) in rev-vdW-DF2, 0.50 (55%) in r²SCAN+rVV10, 0.35 (39%) in optB88-vdW and 0.16 (18%) in RPBE. On average rev-vdW-DF2 put the 7 from the gas 0.56 eV (77%) too low, the 5 splittings on the surface 0.29 eV (31%) too low and the 3 recombinations 0.28 eV (22%) too high. In rev-vdW-DF2, 29 differences between them of over 0.2 eV (0.87 on average) were 58% off, and 86% had the right sign. So rev-vdW-DF2 missed our pass mark (0.2 eV and 25%, with differences under 50% off and 85% right in sign). RPBE met it. Trends between faces are barely tested. No measured case had a halogen, a precursor or a large ligand, or was on Mo or a silicide.", "In all 26 whole reactions that were checked against tabulated enthalpies (of metal halides, carbonyls and RuO₄), all four methods put the way from the gaseous precursor to the film too far uphill, by a mean 1.6 to 1.9 eV a molecule (47% to 57% of the mean size). Their spread doesn't show this error, and how it's shared among the steps is unknown.", "A random 162 steps were searched again on PET-MAD alone, about three times as hard and from another seed. In rev-vdW-DF2 its top was over 0.1 eV lower (about 14% of a typical barrier) in 24, and that much higher in 11. Only 10 of the lower ones were converged saddles that lead to the products, and those were at most 0.5 eV lower.", "As a test of the program alone, VASP made r²SCAN+rVV10 single points on the same structures for 1099 steps of smaller fragments without spin. Its barriers differed from our DFT code's by a mean 0.004 eV (0.6% of their mean size), and by at most 0.03."], "outcome": "In DFT a rough band between a minimum of the reactants and one of the products showed no saddle above both, so the top is the highest minimum on it.", "top_above_the_reactants_eV": {"rev-vdW-DF2": 0.24, "r²SCAN+rVV10": 0.36, "optB88-vdW": 0.25, "RPBE": 0.01, "range": "0.35 eV, 163% of their mean size (0.12 eV without RPBE)"}, "top_above_the_free_molecule_eV": {"rev-vdW-DF2": -2.13, "r²SCAN+rVV10": -2.29, "optB88-vdW": -2.11, "RPBE": -1.06, "range": "1.23 eV, 65% of their mean size (0.18 eV without RPBE)", "signs": "agree"}, "reaction_energy_eV": {"rev-vdW-DF2": -0.46, "r²SCAN+rVV10": -0.31, "optB88-vdW": -0.48, "RPBE": -0.67, "range": "0.36 eV, 75% of their mean size (0.17 eV without RPBE)", "signs": "agree"}, "rates": {"about": "By transition-state theory, at kT/h over the highest in free energy of the top and the two sides, with no tunnelling, diffusion or count of equivalent paths. Where two fragments meet, a constant is per site, and is to be multiplied by both coverages. The adsorbate's atoms vibrate harmonically on a rigid slab, with imaginary modes and those under 50 cm⁻¹ raised to that, which understates the entropy of what is loosely bound.", "°C": [200, 300, 400], "forward": {"rev-vdW-DF2_zero_point_change_to_the_top_eV": -0.02, "rev-vdW-DF2_prefactor_over_the_top_at_300_°C_per_s": "4.2e+14", "log10_rate_constant_per_s": {"rev-vdW-DF2": [12.2, 12.7, 13.1], "r²SCAN+rVV10": [10.9, 11.7, 12.3], "optB88-vdW": [12.0, 12.6, 13.0], "RPBE": [13.0, 13.1, 13.1], "range": [2.1, 1.4, 0.8], "range_without_RPBE": [1.3, 1.0, 0.8]}}, "backward": {"rev-vdW-DF2_zero_point_change_to_the_top_eV": -0.02, "rev-vdW-DF2_prefactor_over_the_top_at_300_°C_per_s": "4.8e+13", "log10_rate_constant_per_s": {"rev-vdW-DF2": [6.3, 7.7, 8.7], "r²SCAN+rVV10": [6.6, 8.0, 8.9], "optB88-vdW": [5.9, 7.4, 8.4], "RPBE": [4.9, 6.2, 7.1], "range": [1.7, 1.8, 1.8], "range_without_RPBE": [0.7, 0.6, 0.5]}}, "from_the_gas": {"about": "Of an ideal gas that is trapped at every collision, and then either leaves or takes this step, on 15 sites a nm².", "collisions_per_site_and_s_at_10_Pa": [8300.0, 7600.0, 7000.0], "log10_chance_per_collision": {"rev-vdW-DF2": [0.0, 0.0, 0.0], "r²SCAN+rVV10": [0.0, 0.0, 0.0], "optB88-vdW": [0.0, 0.0, 0.0], "RPBE": [0.0, 0.0, 0.0], "range": [0.0, 0.0, 0.0], "range_without_RPBE": [0.0, 0.0, 0.0]}}}, "in_rev-vdW-DF2": {"apart": {"AlH2(Cp)*": "Al to 4 Al and 1 Ni; C to 1 Al (×4); H to 1 Al (×2)", "AlH2*": "Al to 4 Al; H to 1 Al (×2)", "(Cp)*": "C to 1 Al (×3)"}, "along_the_path": {"before": {"eV_against_the_top_on_the_structures_mesh": 0.0, "parting_Al1–C8_Å": 2.49, "bonded": "Al to 4 Al; C to 1 Al (×3); H to 1 Al"}, "top": {"eV_against_the_top_on_the_structures_mesh": 0.0, "parting_Al1–C8_Å": 2.49, "bonded": "Al to 4 Al; C to 1 Al (×3); H to 1 Al"}, "after": {"eV_against_the_top_on_the_structures_mesh": -0.08, "parting_Al1–C8_Å": 3.4, "bonded": "Al to 3 Al; C to 1 Al (×4); H to 1 Al"}}, "at_the_top": {"bonds_to_the_slab_Å": {"Al1–Al(s)": [2.69, 2.77, 2.93, 2.94], "C6–Al(s)": [2.08], "C8–Al(s)": [2.19], "C10–Al(s)": [2.08], "H13–Al(s)": [1.77]}, "own_bonds_Å": {"C2–C4": 1.38, "C4–C6": 1.48, "Al1–C8": 2.49, "C6–C8": 1.57, "C2–C10": 1.48, "C8–C10": 1.57, "Al1–H12": 1.6, "Al1–H13": 1.77}, "bader_charge_e": -2.29, "bader_charges_e": {"Al1": 1.27, "C2": -0.19, "C4": -0.16, "C6": -0.53, "C8": -0.7, "C10": -0.54}, "work_function_eV": {"clean": 3.87, "with_it": 4.03}, "largest_move_of_a_slab_atom_Å": 0.31, "wavenumbers_cm-1": "64 90 118 143 196 211 239 303 317 420 491 513 561 575 679 740 755 807 823 881 908 946 980 990 1067 1079 1097 1120 1200 1230 1309 1334 1469 1784 2856 2974 2979 3075 3093", "structure_Å": "Al1 0.00 0.00 2.08; C2 -2.89 -3.83 2.37; H3 -3.85 -4.26 2.66; C4 -1.70 -4.53 2.38; H5 -1.60 -5.58 2.65; C6 -0.55 -3.67 2.02; H7 0.33 -3.80 2.67; C8 -1.14 -2.22 2.04; H9 -0.87 -1.78 3.02; C10 -2.69 -2.41 2.03; H11 -3.23 -1.71 2.70; H12 -0.07 0.12 3.68; H13 1.59 -0.71 1.79; Al(s) -0.83 -1.58 -0.03; Al(s) -1.46 1.09 0.10; Al(s) 1.87 -1.04 0.07; Al(s) 1.22 1.86 0.19; Al(s) -0.02 -4.22 0.09; Al(s) -3.47 -2.21 0.11"}}, "notes": ["Another path has a saddle in rev-vdW-DF2, at +0.20 eV from this top.", "No barrier was sought between the gas and its adsorbed state."], "notes_on_the_results": {"doubts": ["AlH2(Cp)* has a ring that lies on the slab, and holds its Al by only one carbon, so it's well on the way to splitting."]}, "run_times": ["a search for a fragment's poses with the learned potential PET-MAD (103 atoms): 738 s on 16 vCPUs (AMD EPYC).", "a search for a step's saddles with the learned potential PET-MAD (103 atoms): 2,226 s on 16 vCPUs (Intel Xeon).", "rev-vdW-DF2 search for a saddle and its ends in our DFT code, with the learned potential PET-MAD choosing the steps (103 atoms): 723 s on 16 vCPUs (AMD EPYC).", "rev-vdW-DF2 relaxation of a slab in our DFT code (90 atoms): 31 s on 16 vCPUs (AMD EPYC).", "rev-vdW-DF2 single point on a slab in our DFT code, with a search for lower electronic states, 3 runs (90 to 103 atoms): 43 to 650 s each on 16 vCPUs (AMD EPYC, Intel Xeon).", "r²SCAN+rVV10 single point on a slab in our DFT code, with a search for lower electronic states, 2 runs (90 to 103 atoms): 135 to 145 s each on 16 vCPUs (AMD EPYC).", "optB88-vdW single point on a slab in our DFT code, with a search for lower electronic states, 2 runs (90 to 103 atoms): 32 to 50 s each on 16 vCPUs (AMD EPYC).", "RPBE single point on a slab in our DFT code, with a search for lower electronic states, 2 runs (90 to 103 atoms): 42 to 49 s each on 16 vCPUs (AMD EPYC, Intel Xeon).", "searches for saddles and their ends with a learned potential, and not DFT (103 atoms): 26 s on one shared H100.", "rev-vdW-DF2 force constants of an adsorbate by finite differences in our DFT code, 3 runs (103 atoms): 312 to 857 s each on 16 vCPUs (AMD EPYC, Intel Xeon)."]}